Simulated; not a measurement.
{"formula": "Cr2P5O16", "space_group": "P2/c", "property": "band gap", "method": {"name": "HSE06, without phonons or spin–orbit coupling", "program": "dft", "known_error": "In our tests on 44 magnetic insulators of 3d metals, HSE06 missed the measured gap, mostly an edge of absorption, by 0.7 eV on average, and was usually too wide."}, "notes": ["HSE06 can hold up moments and open a false gap in a compound that is really a metal, as many with one d electron or a mixed valence are.", "Coordinates of k are in the reciprocal axes of the conventional cell.", "The remaining notes are on the crystal's structure and ground state.", "r²SCAN+U can choose the wrong magnetic order, or give one to a crystal that really has none."], "caution": "The crystal's structure or ground state is in some doubt; see the notes after the results.", "values": {"band_gap_eV": 0.64, "gap_type": "direct", "valence_top_at": "zone-boundary point k = (0.5, 0, 0)", "conduction_bottom_at": "zone-boundary point k = (0.5, 0, 0)", "least_direct_gap_eV": 0.64, "sizes_of_the_largest_moments_within_atomic_spheres_μB": {"Cr": 2.15}}, "structure": {"cell": {"a": 4.975, "b": 6.661, "c": 18.643, "beta": 90.76}, "sites": [["Cr", "4g", 0.2454, 0.1815, 0.4072], ["P", "2e", 0, 0.261, 0.25], ["P", "4g", 0.2444, 0.1248, 0.5764], ["P", "4g", 0.2643, 0.4605, 0.1309], ["O", "4g", 0.0454, 0.0502, 0.9294], ["O", "4g", 0.0671, 0.3585, 0.0821], ["O", "4g", 0.1482, 0.1427, 0.3056], ["O", "4g", 0.2046, 0.4107, 0.213], ["O", "4g", 0.2229, 0.3061, 0.633], ["O", "4g", 0.336, 0.2152, 0.5063], ["O", "4g", 0.4342, 0.0227, 0.111], ["O", "4g", 0.4429, 0.4216, 0.3816]], "relaxed_in": "r²SCAN+U (U = 1 eV on Cr)", "starting_structure": "a calculated one from the Materials Project"}, "ground_state": {"method": "r²SCAN+U", "program": "dft", "energy_above_hull_meV_per_atom": 9, "band_gap_eV": 0.2, "magnetic_order": "ferromagnetic", "kind_of_order_is_decided_in_this_method": false}, "notes_on_the_results": {"notes": ["Both edges belong to the majority spin.", "The conduction bands are as low at the zone-boundary point k = (0, 0.5, 0), to within 0.01 eV.", "The remaining notes are on the crystal's structure and ground state.", "The magnetic order is undecided, since the lowest states are too close to rank with confidence."]}, "run_times": {"this_property": ["HSE06 single point with band energies, 3 runs (46 atoms, 18 k-points, spin-polarised): from 74 s (bands at 5 k-points) to 99 s (bands at 8 k-points) on 32 vCPUs (AMD EPYC), summing to 4.3 min.", "PBEsol+U single point, 2 runs (46 atoms, 9 k-points, spin-polarised): 18 to 19 s each on 4 vCPUs (AMD EPYC).", "PBEsol+U search for the lowest filling of the orbitals (46 atoms, 9 k-points, spin-polarised, light settings): 7.2 min on 4 vCPUs (AMD EPYC).", "Together these used 2.8 vCPU-hours."]}}